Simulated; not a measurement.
{"property": "how strain changes a hop's barrier", "host": "polar orthorhombic HfO2", "formula": "HfO2", "defect": "an interstitial Mn", "symbol": "Mn_i", "method": "Plane-wave PAW DFT, in a supercell of 144 sites with one k-point away from Γ, Gaussian smearing of 0.01 eV and no symmetry, at 0 K and without vibrations, dispersion or spin–orbit coupling. The starts are the lowest form and the highest saddle of the lowest path for long-range travel that a search with elastic bands had found in r²SCAN, without strain and with an older build. r²SCAN relaxed the atoms to 0.005 eV/Å without strain, and to 0.01 at each strain of the series. The saddle, to twice those forces, came from a minimum-mode search that tested its curvature and order once but not its ends, and was mostly followed by relaxations across that mode and our own Newton steps along it. HSE06 and PBEsol each moved the atoms again, without strain. Each method has its own lattice and elastic constants, and its cutoff's middle is 570 eV in r²SCAN, 510 eV in HSE06 and 510 eV in PBEsol. Each relaxed cell was searched for lower electronic states, with an open shell's net spin held. A strained one starts from the unstrained structure and magnetic order, so another form may come lower under strain. Dipoles come from the stress less the perfect supercell's, averaged over the defect's own symmetry. Charged formation energies have Kumagai and Oba's correction, with r²SCAN's static permittivity and its slope in the strain. Their dipoles take the band edge's own slope, in place of the program's estimated offset. A barrier is a plain difference of energies.", "known_error": "This kind missed its check against measurements. The main methods missed five measured migration volumes, all small, by 93% of their mean size on average. Only one was in a host with a gap, germanium, where r²SCAN has the right sign but over twice the size. No saddle's anisotropy was checked. A migration volume can depend on the supercell's size, mostly in oxides and Ge. In r²SCAN a larger supercell changed 13 of 77 migration volumes by over 10% and 0.5 Å³, with a median of 19% among those. Ten of them were among the 32 in oxides, and two among the five in Ge.", "definitions": "Strain and stress are positive in tension. The conventional cell's a lies along x and its b in the plane of x and y, and tensors are listed as xx, yy, zz, yz, xz and xy. The elastic dipole is minus the formation energy's slope in the strain, with the atoms' chemical potentials fixed. The relaxation volume is that energy's slope in the pressure, where 1 Å³ is 6.24 meV/GPa. It's the crystal's change of volume at a fixed number of sites. An atom's listed neighbours are only its nearest, and may leave out bonds that are over about a tenth longer. A charged defect's values depend on where its electrons go, and have the Fermi level tied to the valence band's top unless they name the conduction band. Where a strain splits either edge, dipoles and slopes take its mean. The barrier is the saddle's energy over the lowest form's, which needn't lie beside it, and leaves out the defect's formation. The migration dipole is the saddle's less the mean over the lowest form's orientations, and a positive migration volume means that pressure raises the barrier. Under biaxial strain the crystal is a film on the named plane with a free face, and under uniaxial stress a bar along the named direction with free sides, both by linear elasticity.", "notes": ["In the search its energy depended noticeably on the supercell's size.", "This charge needn't be the stable one at a given Fermi level.", "Without strain, one such path runs only along one line, or any equivalent one, and the search found none as low that spreads further.", "All the methods share a supercell and k-point that needn't have the host's symmetry. Where an unpaired electron has nearly equal orbitals to choose from, that can pick one or turn the dipole."], "host_crystal": {"space_group": "Pca2_1", "a_b_c_Å": {"r²SCAN": [5.246, 5.03, 5.059], "HSE06": [5.245, 5.034, 5.061], "PBEsol": [5.228, 5.018, 5.042]}, "volume_per_atom_Å3": {"r²SCAN": 11.12, "HSE06": 11.14, "PBEsol": 11.02}, "bulk_modulus_GPa": {"r²SCAN": 223, "HSE06": 222, "PBEsol": 222}, "elastic_constants_in_r²SCAN_GPa": {"C11": 391, "C12": 149, "C13": 112, "C22": 419, "C23": 134, "C33": 411, "C44": 98, "C55": 94, "C66": 138}, "band_gap_eV": {"r²SCAN": 4.94, "HSE06": 6.09, "PBEsol": 4.34}, "gap_under_pressure_meV_per_GPa": {"r²SCAN": 11.1, "HSE06": 8.8, "PBEsol": 11.4}}, "lowest_form": {"charge": 3, "net_spin_μB": 4, "structure_in_r²SCAN": {"point_group_within_0.04_Å": "1", "in_words": "One Mn lies between the sites, with 4 O at 1.82 to 1.90 Å, 1 O at 2.09 Å and 1 Hf at 2.59 Å. The host's other largest moves are Hf by 0.37 Å. The largest moments, in μB, are 3.30 on Mn and 0.12 on O.", "nearest_atoms_Å": ["Mn 0.00 0.00 0.00", "O 1.30 0.84 -0.95", "O -0.94 -1.21 1.03", "O -0.49 -1.17 -1.39", "O -0.02 1.27 1.41", "O -1.34 1.37 -0.84", "Hf -2.57 -0.24 -0.19"]}, "Bader_charges_and_volumes_in_r²SCAN": "Mn +1.63 e and 7.2 Å³; the perfect host's Hf +2.74 e and 9.8 Å³; the perfect host's O -1.37 e and 11.8 Å³", "elastic_dipole_eV": {"r²SCAN": [33.1, 14.3, 16.3, 1.2, 2.5, -0.8], "HSE06": [37.9, 15.6, 19.3, 2.3, 4.1, -1.6], "PBEsol": [28.5, 12.2, 13.5, 0.2, 2.3, -0.7]}, "relaxation_volume_Å3": {"r²SCAN": 15.6, "HSE06": 18.2, "PBEsol": 13.0}, "relaxation_volume_with_the_Fermi_level_at_the_conduction_band_Å3": {"r²SCAN": 20.9, "HSE06": 22.4, "PBEsol": 18.5}}, "saddle": {"charge": 3, "net_spin_μB": 4, "structure_in_r²SCAN": {"point_group_within_0.04_Å": "1", "in_words": "One Mn lies between the sites, with 4 O at 1.80 to 1.96 Å and 2 Hf at 2.50 to 2.52 Å. One O has 1 Mn at 1.80 Å and 3 Hf at 2.07 to 2.21 Å, and lies 0.74 Å from a site of O, which in the perfect crystal has 4 neighbours at a mean 2.18 Å. One O lies between the sites, with 1 Mn at 1.96 Å, 2 Hf at 2.10 to 2.12 Å and 1 Hf at 2.41 Å. A site of O, which in the perfect crystal has 4 neighbours at a mean 2.18 Å, is empty, with 2 Hf at 2.20 to 2.23 Å and 2 Hf at 2.44 to 2.51 Å from its middle. The host's other largest moves are Hf by 0.68 Å, Hf by 0.47 Å, O by 0.44 Å and O by 0.43 Å. The largest moments, in μB, are 3.38 on Mn and 0.10 on O.", "nearest_atoms_Å": ["O 1.58 -0.56 -0.19", "Mn 0.84 1.06 0.10", "O -0.83 0.04 0.00", "O 0.13 2.58 0.79", "O 2.59 1.74 0.56", "Hf 2.11 -1.66 1.47", "Hf -0.96 1.03 1.85", "Hf -0.11 -1.58 -1.17", "Hf 2.77 0.75 -1.47", "Hf -2.78 0.88 -1.14", "O 3.96 -0.30 -0.07", "Hf -3.32 -1.68 1.52", "O -1.21 1.86 3.60"]}, "Bader_charges_and_volumes_in_r²SCAN": "Mn +1.63 e and 7.8 Å³; O -1.24 e and 9.6 Å³; O -1.31 e and 11.6 Å³", "elastic_dipole_eV": {"r²SCAN": [45.3, 19.0, 26.8, 4.1, -21.1, -3.0], "HSE06": [47.0, 18.8, 27.8, 3.7, -21.6, -3.5], "PBEsol": [40.9, 17.4, 24.4, 4.1, -19.7, -2.6]}, "relaxation_volume_Å3": {"r²SCAN": 22.4, "HSE06": 23.4, "PBEsol": 20.0}, "relaxation_volume_with_the_Fermi_level_at_the_conduction_band_Å3": {"r²SCAN": 27.7, "HSE06": 27.6, "PBEsol": 25.5}}, "hop": {"largest_moves_between_its_ends": "Mn by (-1.4, 0.0, -2.5) Å", "barrier_eV": {"r²SCAN": 2.43, "HSE06": 2.49, "PBEsol": 2.43}, "migration_dipole_eV": {"r²SCAN": [12.2, 4.8, 10.5, 4.1, -21.1, -3.0], "HSE06": [9.2, 3.3, 8.5, 3.7, -21.6, -3.5], "PBEsol": [12.5, 5.3, 10.9, 4.1, -19.7, -2.6]}, "migration_volume_Å3": {"r²SCAN": 6.8, "HSE06": 5.3, "PBEsol": 7.0}, "slopes_of_the_barrier": {"meV_per_%_of_biaxial_strain": {"(0 0 1)": {"r²SCAN": -107, "HSE06": -75, "PBEsol": -108}}, "meV_per_%_of_strain_under_uniaxial_stress": {"[1 0 0]": {"r²SCAN": -89, "HSE06": -68, "PBEsol": -86}}}, "classical_rates_with_an_assumed_prefactor_of_1e13_per_s": {"at_400_°C": {"log10_of_hops_per_s": {"r²SCAN": -5.2, "HSE06": -5.6, "PBEsol": -5.2}, "factor_at_1_GPa_of_pressure": {"r²SCAN": 0.48, "HSE06": 0.57, "PBEsol": 0.47}, "range_of_the_methods_in_decades": 0.5}}}, "agreement_of_the_methods": "Each of the defect's volumes and slopes has 3 methods. Of the 7 that aren't close to zero, they agree on every sign, and their range is a median 24% of the largest size.", "series_in_r²SCAN": {"hydrostatic_pressure": {"volume_change_%": [-1.5, 0.0, 1.5], "pressure_GPa": [3.49, 0.0, -3.19], "lowest_form": {"mean_distance_from_Mn_to_its_4_nearest_O_Å": [1.856, 1.863, 1.881]}, "saddle": {"mean_distance_from_Mn_to_its_4_nearest_O_Å": [1.876, 1.878, 1.882]}, "barrier_eV": [2.571, 2.429, 2.307]}, "biaxial_strain_on_(0 0 1)": {"strain_%": [-2.0, -1.0, 0.0, 1.0, 2.0], "stress_GPa": [-10.48, -5.03, 0.0, 4.53, 8.4], "volume_change_per_unit_strain": 1.4, "lowest_form": {"mean_distance_from_Mn_to_its_4_nearest_O_Å": [1.853, 1.857, 1.863, 1.88, 1.889]}, "saddle": {"mean_distance_from_Mn_to_its_4_nearest_O_Å": [1.869, 1.873, 1.878, 1.883, 1.889]}, "barrier_eV": [2.578, 2.524, 2.429, 2.333, 2.257]}, "uniaxial_stress_along_[1 0 0]": {"strain_%": [-1.0, 0.0, 1.0], "stress_GPa": [-3.38, 0.0, 3.15], "volume_change_per_unit_strain": 0.52, "lowest_form": {"mean_distance_from_Mn_to_its_4_nearest_O_Å": [1.86, 1.863, 1.874]}, "saddle": {"mean_distance_from_Mn_to_its_4_nearest_O_Å": [1.877, 1.878, 1.88]}, "barrier_eV": [2.516, 2.429, 2.347]}}, "run_times": ["r²SCAN relaxation and search for lower states of the perfect supercell, in the DFT code (144 atoms): 171 s on 16 vCPUs (AMD EPYC).", "r²SCAN relaxation and search for lower states, in the DFT code (145 atoms): 425 s on 16 vCPUs (Intel Xeon).", "r²SCAN relaxations and searches for lower states under strain of the perfect supercell, in the DFT code, 3 runs (144 atoms): 252 to 462 s each on 16 vCPUs (AMD EPYC).", "r²SCAN relaxations and searches for lower states under strain, in the DFT code (145 atoms): 1,336 s on 16 vCPUs (AMD EPYC).", "r²SCAN saddle search and search for lower states, in the DFT code (145 atoms): 1,214 s on 16 vCPUs (AMD EPYC).", "r²SCAN saddle searches and searches for lower states under strain, in the DFT code (145 atoms): 3,774 s on 16 vCPUs (Intel Xeon).", "HSE06 relaxation and search for lower states of the perfect supercell, in the DFT code (144 atoms): 43 s on one H200.", "HSE06 relaxation and search for lower states, in the DFT code (145 atoms): 40 s on one H200.", "HSE06 saddle search and search for lower states, in the DFT code (145 atoms): 52 s on one H200.", "PBEsol relaxation and search for lower states of the perfect supercell, in the DFT code (144 atoms): 105 s on 8 vCPUs (AMD EPYC).", "PBEsol relaxation and search for lower states, in the DFT code (145 atoms): 255 s on 8 vCPUs (AMD EPYC).", "PBEsol saddle search and search for lower states, in the DFT code (145 atoms): 1,287 s on 8 vCPUs (AMD EPYC)."]}